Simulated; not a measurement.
{"series": "SiH* → H* + Si* on Rh(211)", "what_changes": "the layer that covers the face", "about": "These values are gathered from the members' own records, and the series may have further members that aren't given here. A pair of members is compared in the methods that have both. The methods disagree on it if two put it in opposite orders, each by more than any stated margin, and it's otherwise too close to tell if one is within that margin. Signs are counted likewise. A percentage is null where the mean size is within the margin. Agreement between methods doesn't show that they're right.", "quantities": [{"quantity": "the top above the reactants, in eV", "methods_and_checks": ["Plane-wave PAW DFT. rev-vdW-DF2 made the structures and vibrations, from starts that learned potentials proposed, and r²SCAN+rVV10, optB88-vdW and RPBE are single points on those structures. optB88-vdW is close kin to rev-vdW-DF2, so their agreement shows little. RPBE has no dispersion, so it binds large fragments too weakly, to the slab and to each other. A star marks what is adsorbed. Energies are electronic, with no zero-point energy unless they say so. PET-MAD ran with D3 dispersion. A covered cell keeps its whole layer, and no barrier to getting through that is counted. Against 15 barriers of small molecules on Ru, Rh, Ir and NiAl, derived from measurements (three are those of functionals that match molecular beams, one of them RPBE), the mean absolute error was 0.41 eV (46% of the mean size) in rev-vdW-DF2, 0.50 (55%) in r²SCAN+rVV10, 0.35 (39%) in optB88-vdW and 0.16 (18%) in RPBE. On average rev-vdW-DF2 put the 7 from the gas 0.56 eV (77%) too low, the 5 splittings on the surface 0.29 eV (31%) too low and the 3 recombinations 0.28 eV (22%) too high. In rev-vdW-DF2, 29 differences between them of over 0.2 eV (0.87 on average) were 58% off, and 86% had the right sign. So rev-vdW-DF2 missed our pass mark (0.2 eV and 25%, with differences under 50% off and 85% right in sign). RPBE met it. Trends between faces are barely tested. No measured case had a halogen, a precursor or a large ligand, or was on Mo or a silicide. That check is of clean faces. Among spectators only two values were checked, water's binding among O on Ru and CO's barrier to burning among O on Rh (with 0.44 of a layer, against the measured 0.5), and the mean absolute error was 0.18 eV (20% of the mean size) in rev-vdW-DF2, 0.33 (37%) in r²SCAN+rVV10, 0.18 (21%) in optB88-vdW and 0.27 (30%) in RPBE. These are too few for a pass."], "members": [{"member": "none", "rev-vdW-DF2": 0.01, "r²SCAN+rVV10": 0.01, "optB88-vdW": 0.04, "RPBE": 0.03}, {"member": "Si*, 22 in the cell, or 20.6 a nm²", "note": "Its own record lists doubts. ", "r²SCAN+rVV10": 1.1, "RPBE": 1.35}]}]}